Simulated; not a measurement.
{"formula": "Zn2SeS", "space_group": "R3m", "property": "point defect", "of": {"defect": "Se on Zn's site", "site": ["Zn", "3a", 0, 0, 0]}, "method": {"name": "HSE06 supercell at one k-point, with the atoms held where r²SCAN left them after a search in PBEsol, and corrected for its size", "program": "VASP 6.6.1, with our DFT code for the band gap and the permittivities, and pydefect 0.10.1 for the correction", "known_error": "This sort of defect wasn't checked systematically, but donors' levels deeper than 0.1 eV were 0.3 eV from measured ones on average, and anion vacancies' 0.5 eV."}, "notes": ["Only the nearest neighbours are listed, so longer bonds may be left out.", "The remaining notes are on the crystal's structure and ground state.", "The gap in r²SCAN is typically 20 to 30% too narrow, by our tests."], "caution": "Some of these results are doubtful; see the notes after them.", "structure": {"cell": {"a": 3.908, "c": 19.163}, "sites": [["Zn", "3a", 0, 0, 0], ["Zn", "3a", 0, 0, 0.4926], ["Se", "3a", 0, 0, 0.6207], ["S", "3a", 0, 0, 0.1216]], "relaxed_in": "r²SCAN", "starting_structure": "a calculated one from the Materials Project"}, "values": {"host_band_gap_eV": 2.61, "stable_charges": [2, 1, 0, -2], "further_charges_may_be_stable": true, "transition_levels": [{"charges": "+2/+1", "above_valence_band_eV": 0.29, "below_conduction_band_eV": 2.32}, {"charges": "+1/0", "above_valence_band_eV": 0.63, "below_conduction_band_eV": 1.99}, {"charges": "0/-2", "above_valence_band_eV": 1.88, "below_conduction_band_eV": 0.74}]}, "ground_state": {"method": "r²SCAN", "program": "our DFT code", "energy_above_hull_meV_per_atom": 13, "magnetic_order": "none"}, "notes_on_the_results": {"notes": ["Charges from +4 to −2 were calculated, in a supercell of 48 atoms whose images lie 10.3 Å apart. There, at one mean-value k-point, away from Γ, VASP relaxed 28 defect structures with PBEsol, and then, with r²SCAN, the best at each charge that the defect held. A relaxation stops, often at its first step in the second functional, once it is predicted to gain under 4 meV more in the first or 8 meV in the second, and that gain is counted. One that runs out of steps may have up to 50 meV left. The size correction (after Kumagai and Oba) uses a static permittivity of 9.0 to 9.1 by axis. Of two sites it is on the one that is lowest at a charge of +4, by 0.64 eV in PBEsol. Its other charges were started only there, and on another site its levels may differ.", "VASP then ran HSE06 on five of the defect's structures and on the perfect cell, with the atoms held. Those are the states that were stable in r²SCAN or might become so, and the hybrid hasn't tested any other charge. The valence-band top is the perfect cell's highest level, moved by r²SCAN's step from its k-point to the true top, and the gap of 2.6 eV is HSE06's by our DFT code.", "As the Fermi level rises through the gap, the defect's charge goes from +2 to +1, then 0, then −2. (+2/+1) lies 0.29 eV above the valence-band top and 2.32 eV below the conduction-band bottom. (+1/0) lies 0.63 eV above the valence-band top and 1.99 eV below the conduction-band bottom. (0/−2) lies 1.88 eV above the valence-band top and 0.74 eV below the conduction-band bottom. It takes more than one electron at once, but there the charge −1 lies 0.08 eV higher, so near that a negative U isn't shown.", "Counting from the valence-band top, the study from r²SCAN's energies, in the same gap, has (+2/+1) at 0.29 eV; (+1/0) at 0.67 eV; (0/−2) at 1.83 eV.", "At a charge of +2, it has 3 Se at 2.51 Å and 1 S at 2.64 Å, where Zn had 1 S at 2.33 Å and 3 Se at 2.42 Å. At a charge of +1, with one unpaired electron and 84% of the atoms' spin on two Se, it has 3 Se at 2.49 to 2.97 Å and 1 S at 2.55 Å, where Zn had 1 S at 2.33 Å and 3 Se at 2.42 Å, and lies 0.6 Å off the site. At a charge of 0, it has 3 Se at 2.52 to 2.57 Å, where Zn had 1 S at 2.33 Å and 3 Se at 2.42 Å (of which 1 S is now 3.31 Å away), and lies 0.9 Å off the site. At a charge of −2, it has 1 S at 2.26 Å and 2 Zn at 2.45 to 2.51 Å, where Zn had 1 S at 2.33 Å and 3 Se at 2.42 Å (of which 3 Se are now 2.97 to 3.46 Å away), and lies 1.7 Å off the site, and one S atom has moved 1.3 Å away from the defect's site.", "That near the valence-band top, and at so high a charge, (+2/+1) may not lie in the gap at all, given the error of the correction for the cell's size.", "HSE06 often makes so wide a gap too narrow, by a few tenths of an eV or, in the widest, by over 2 eV, so levels may lie further from one edge or both than is given, and one just inside the true gap may be missed.", "Another form of this crystal is 3 meV per atom lower, so this one may be unstable to a distortion that this supercell can't hold."]}, "run_times": {"this_property": ["Our DFT code, r²SCAN single point (4 atoms, 108 k-points): 5 s on 4 vCPUs (AMD EPYC).", "Our DFT code, HSE06 single point (4 atoms, 108 k-points): 12 s on 16 vCPUs (AMD EPYC).", "Our DFT code, r²SCAN single point with band energies (4 atoms, 256 k-points, bands at 4 k-points): 6 s on 4 vCPUs (AMD EPYC).", "Our DFT code, r²SCAN DFPT Γ-point phonons, permittivity and Born charges with their ground state (4 atoms, 196 k-points, further k-points of its own for the field's response): 41 s on 4 vCPUs (AMD EPYC).", "pydefect, finite-size charge corrections, 30 runs: 2 to 3 s each on 4 vCPUs (AMD EPYC), summing to 74 s.", "Its runs, timed or not, include those on the perfect crystal, and the semilocal search for the defect's structures."]}}